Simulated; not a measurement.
{"formula": "MnN", "space_group": "P-1", "property": "band gap", "method": {"name": "HSE06, without phonons or spin–orbit coupling", "program": "dft", "known_error": "In our tests on 44 magnetic insulators of 3d metals, HSE06 missed the measured gap, mostly an edge of absorption, by 0.7 eV on average, and was usually too wide."}, "notes": ["Whether the gap is direct is judged in the zone of the magnetic cell, which is twice as large as the crystal's primitive cell and folds its bands.", "HSE06 can hold up moments and open a false gap in a compound that is really a metal, as many with one d electron or a mixed valence are.", "The remaining notes are on the crystal's structure and ground state.", "r²SCAN can choose the wrong magnetic order, or give one to a crystal that really has none."], "caution": "The crystal's structure or ground state is in some doubt; see the notes after the results.", "structure": {"cell": {"a": 3.914, "b": 5.124, "c": 5.234, "alpha": 85.98, "beta": 68.38, "gamma": 68.37}, "sites": [["Mn", "2i", 0.1248, 0.2082, 0.044], ["Mn", "2i", 0.3137, 0.5757, 0.3141], ["N", "2i", 0.1818, 0.4438, 0.691], ["N", "2i", 0.3627, 0.7981, 0.9773]], "relaxed_in": "r²SCAN", "starting_structure": "a calculated one from the Alexandria database"}, "values": {"band_gap_eV": 1.62, "gap_type": "indirect", "least_direct_gap_eV": 1.88}, "ground_state": {"method": "r²SCAN", "program": "dft", "energy_above_hull_meV_per_atom": 68, "band_gap_eV": 0.55, "magnetic_order": "antiferromagnetic"}, "notes_on_the_results": {"notes": ["The remaining notes are on the crystal's structure and ground state.", "The crystal's relaxation began in space group I4/m with 8 atoms in the primitive cell, and didn't keep that symmetry.", "The crystal lies 68 meV per atom above another structure of this formula, one from the Materials Project in space group Fm-3m."]}, "run_times": {"this_property": ["HSE06 single point with band energies (16 atoms, 48 k-points, bands at 9 k-points, spin-polarised): 42 s on 16 vCPUs (AMD EPYC)."]}}